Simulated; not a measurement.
{"formula": "PuSn2I6", "space_group": "C2/m", "property": "Mössbauer parameters", "of": {"nucleus": "119Sn"}, "method": {"name": "r²SCAN+rVV10", "program": "dft", "known_error": "In our tests its isomer shifts missed 27 measured ones by 0.12 mm/s on average, and its splittings were typically a quarter off, and too large for tin(II)."}, "notes": ["The parameters are for atoms at rest. Velocities are for the γ ray of 23.87 keV. The splitting has the sign of eQVzz, for the excited level's tabulated quadrupole moment Q of −132 mb (Stone, IAEA, INDC(NDS)-0833, 2021).", "The hyperfine field rests on the calculated magnetic order, leaves out its orbital and dipolar parts, and isn't given as a value. At Sb in Pd₂MnSb it was 15% too large (Phys. Rev. C 13, OSTI 7362589).", "The isomer shift is against CaSnO₃ or SnO₂, from the density at the nucleus by a straight line that is fitted to the measured shifts of 27 sites. How well it ranks similar crystals hasn't been tested.", "Spin–orbit coupling is left out, which can move the gradients at and beside Pu, Sn and I. In our tests it moved some heavy elements' by next to nothing, and Bi's in Bi₂Se₃ by over half.", "The gradients are those of the magnetic state, whose order, uneven filling of the orbitals or slight distortion can give a site a gradient or an asymmetry that the structure's symmetry forbids.", "The remaining notes are on the crystal's structure and ground state.", "A partly filled 5f shell has several states in r²SCAN, and a calculation can end in one that is up to 0.1 eV per atom above the lowest, with another gap and another ranking of the magnetic orders. In our tests, r²SCAN's volumes for metals with moments on plutonium ran from 6% too small to 10% too large.", "The ground state's moments on plutonium are the spins alone, without the orbital moments that spin–orbit coupling brings. The real moments on plutonium, and their order, may be quite different, and in many such metals they vanish.", "DFT can miss strong correlation in the 5f bands of plutonium, so the real states at the Fermi level may be quite different.", "Without a U, r²SCAN+rVV10 can turn an insulating oxide or halide with moments into a metal.", "r²SCAN+rVV10 can give a metal moments that are too large, or that the real one lacks, and can choose the wrong order."], "caution": "The crystal's structure or ground state is in some doubt; see the notes after the results.", "values": {"sites": {"Sn": {"isomer_shift_mm_per_s": 4.04, "quadrupole_splitting_mm_per_s": 0.13, "Vzz_1e21_V_per_m2": -1.53, "asymmetry": 0.55, "Vzz_axis": "at 49° to its shortest bond (to I)", "contact_hyperfine_field_T": null}}}, "structure": {"cell": {"a": 16.016, "b": 4.523, "c": 10.496, "beta": 101.78}, "sites": [["Pu", "2a", 0, 0, 0], ["Sn", "4i", 0.3321, 0, 0.6651], ["I", "4i", 0.0249, 0, 0.311], ["I", "4i", 0.3106, 0, 0.3572], ["I", "4i", 0.3564, 0, 0.9751]], "relaxed_in": "r²SCAN+rVV10", "starting_structure": "a calculated one from the Alexandria database"}, "ground_state": {"method": "r²SCAN+rVV10", "program": "dft", "energy_above_hull_meV_per_atom": 89, "magnetic_order": "ferromagnetic", "kind_of_order_is_decided_in_this_method": false}, "notes_on_the_results": {"notes": ["At Sn the calculation gives a contact hyperfine field of −3.7 T, counted as positive along the crystal's net spin moment.", "By Löwdin's projections, Sn's valence shell holds 1.98 s and 1.68 p electrons, of which the p orbital along the axis of Vzz holds 0.57 electrons, and the two across it 0.56 each on average. These counts move charge from anions to cations, so they compare only between sites with like neighbours, and to about 0.03 electron. In our tests an imbalance of under 0.2 electron followed the gradient poorly. In a few test crystals an s electron was worth about +3.6 mm/s of shift, and a p electron −0.4.", "The remaining notes are on the crystal's structure and ground state.", "The magnetic order is undecided, since the lowest states are too close to rank with confidence.", "Spin–orbit coupling takes the ground state's density of states at the Fermi level from 0.14 to 0.18 per eV per atom."]}, "run_times": {"this_property": ["r²SCAN+rVV10 single point with electric field gradients, with its SCF unconverged, 2 runs (9 atoms, spin-polarised): 4.6 min (540 k-points) and 8.2 min (1,152 k-points) on 16 vCPUs (AMD EPYC).", "r²SCAN+rVV10 single point with electric field gradients, 2 runs (9 atoms, spin-polarised): 5.4 min (540 k-points) and 21 min (1,152 k-points) on 32 vCPUs.", "r²SCAN+rVV10 single point (9 atoms, 360 k-points, spin-polarised): 9.1 min on 16 vCPUs (AMD EPYC).", "Together these used 20 vCPU-hours."]}}